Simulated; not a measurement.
{"formula": "Pd2Au2Zn3", "space_group": "C2/m", "property": "plasma frequency and Fermi velocity", "method": {"name": "r²SCAN", "program": "The DFT code and BoltzTraP2 26.3.1", "known_error": "In our tests on 28 metals, its plasma frequencies missed the measured ones by 13% in the median and were mostly too high, most of all in the magnets Fe and FeSn, at 1.7 and 2.6 times the measured."}, "notes": ["BoltzTraP2 interpolated the bands from 1342 irreducible k-points. The sums over the Fermi surface are at 300 K, without spin–orbit coupling. The plasma frequency is Drude's, unscreened. All electrons are taken to have one mean free path λ, which isn't calculated. Correlations that make electrons heavier are left out."], "values": {"plasma_frequency_eV": 6.73, "rms_fermi_velocity_1e5_m_per_s": 10.8, "resistivity_times_mean_free_path_1e-16_ohm_m2": 12.3, "lowest_plasma_frequency_eV": 6.2, "highest_plasma_frequency_eV": 7.67, "resistivity_times_mean_free_path_along_best_axis_1e-16_ohm_m2": 9.38, "resistivity_times_mean_free_path_along_worst_axis_1e-16_ohm_m2": 15.0}, "structure": {"cell": {"a": 7.998, "b": 4.027, "c": 7.872, "beta": 118.4}, "sites": [["Pd", "4i", 0.2583, 0, 0.8764], ["Au", "4i", 0.241, 0, 0.3765], ["Zn", "2a", 0, 0, 0], ["Zn", "4i", 0.4891, 0, 0.2528]], "relaxed_in": "r²SCAN", "starting_structure": "a calculated one from the Alexandria database"}, "ground_state": {"method": "r²SCAN", "program": "dft", "energy_above_hull_meV_per_atom": 48, "magnetic_order": "none"}, "notes_on_the_results": {"notes": ["The plasma frequency is 7.67 eV at 6° from the normal to the bc plane, 6.21 along b and 6.20 at 6° from c, with a root mean square of 6.73. On their own k-mesh, these sums have 0.24 states per eV and atom at the Fermi level.", "The resistivity times λ is 9.38 × 10⁻¹⁶ Ω m² at 6° from the normal to the bc plane, 14.1 along b and 15.0 at 6° from c, with a harmonic mean of 12.3."]}, "run_times": {"this_property": ["r²SCAN single point with band energies, 5 runs (7 atoms, 400 k-points): from 6 s (bands at 199 k-points) to 18 s (bands at 1,342 k-points) on 16 vCPUs (AMD EPYC), summing to 57 s.", "BoltzTraP2, band interpolation and Boltzmann transport, 3 runs (7 atoms, 5 bands): from 13 s (199 irreducible k-points) to 20 s (1,342 irreducible k-points) on 4 vCPUs (AMD EPYC), summing to 47 s.", "Together these used 18 vCPU-minutes."]}}